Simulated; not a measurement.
{"material": "amorphous SiO₂/largely crystalline HfO₂ with an oxide layer of 75% Sr and 25% Mo", "family": "dipole layers between amorphous silica and largely crystalline hafnia", "design": {"dopant": "Sr", "codopant": "Mo", "share": 25}, "added_cations_1e14_per_cm2": {"Mo": 1.81, "Sr": 5.44}, "method": "Learned potentials made this structure. NEP89 quenched the two films, and PET-MAD relaxed them, and then, with every mass set to 25 u, melted the middle of the stack at 5000 K, held it at 3200 K for 4.5 ps, cooled it to 1400 K in 9 ps and then to 100 K, and relaxed it. r²SCAN at 500 eV (PAW, Γ point, dipole correction) then relaxed it for up to 12 steps, towards 0.12 eV/Å. Atoms tagged 0 stayed where the potentials put them, and those tagged 2 moved as one body. The undoped stacks' and crystalline oxides' values were calculated beforehand in the DFT code, with the same PAW files. A threshold shift is the vacuum step of a blank, which is the same stack with a layer of HfO₂, less this stack's.", "check_against_measurements": "This method missed its check: for six elements, differences between mean shifts were 0.32 V off, where 0.25 was allowed and predicting no change gives 0.44. That supports a large change's direction, and not its size. The other quantities are unchecked. No measured shift was compared for Mo. Measured with Sr alone, in other stacks: the most negative of five caps of unknown dose (Kirsch et al., Applied Physics Letters, 2008), whose shifts were 0.25 to 0.6 V in size (Sivasubramani et al., VLSI Symposium 2007).", "limits": "There is no silicon channel, gate metal or fixed charge, and the layer was put at the interface by hand. The potentials have no explicit long-range electrostatics. PET-MAD's energies favour large dipoles more than r²SCAN's do, so it probably exaggerates differences between layers. The slab's free faces can set its gap. The melt's height is fixed by an assumed volume for each oxide, which the added thickness mostly repeats.", "note": "This is one small glass. Its step scatters from glass to glass by 0.6 to 1.2 V, depending on the layer, so only the mean of many is a prediction. A state's shares are as the DFT code divides it among the atoms, and another division would give other shares.", "zero_of_the_shifts": "The blank only adds HfO₂ to HfO₂, which should shift nothing, yet its vacuum step lies 0.26 ± 0.05 V from that of the stack with no layer, for an unknown cause. So the zero of these shifts is unsure by about that much, and those from the blank were mostly more negative than the measured ones.", "threshold_shift_of_all_cells_V": {"mean": -0.851, "standard_error": 0.081, "cells": 127, "mean_from_the_stack_with_no_layer": -0.588}, "r2SCAN": {"vacuum_step_hafnia_less_silica_eV": -1.598, "slab_gap_eV": 2.259, "highest_filled_state_shares": {"O": 0.94, "Si": 0.05, "Hf": 0.0, "Sr": 0.01, "Mo": 0.0}, "lowest_empty_state_shares": {"O": 0.4, "Si": 0.01, "Hf": 0.03, "Sr": 0.01, "Mo": 0.55}, "threshold_shift_V": -0.062, "largest_force_left_eV_per_angstrom": 0.635, "dopants": {"Mo": {"effective_coordination_number": 4.1, "oxygen_bond_angstrom": 1.809, "share_of_its_oxygens_on_Si": 0.11, "share_of_its_oxygens_on_Hf": 0.56}, "Sr": {"effective_coordination_number": 5.01, "oxygen_bond_angstrom": 2.487, "share_of_its_oxygens_on_Si": 0.35, "share_of_its_oxygens_on_Hf": 0.54}}, "Si_O_Si_bridges": 45, "oxygens_on_one_Si": 6, "O_O_bonds": 0}, "structure_from_the_learned_potentials": {"cell_angstrom": [10.5, 10.5, 29.0], "elements": "O O O O O O Si O O O O Si O Si O O O O O O Si Si O O O Si O O Si Si O O Si O O O Si Si O O O Si O Si O Si O O O O O Si Si Si O O Si Si O Si O Si O Si O O O Si O O O Si O Hf Hf O O Hf O Hf Hf O O Hf O O Hf O O O O O Hf Hf Hf O O O O O O Hf O Hf O O O Hf O Hf O Hf Hf Hf O O Hf O O O O O O Hf O O O O O O O O Hf O O O Hf Hf O O Hf Hf O O Sr O O O Sr O O Sr Mo Sr O O Sr O O O Mo Sr O O", "tags": "01110010100100101010101110010100001011001011010001100111001001001101110112221122112222222111111122212222122211122111112121111222112112212122211111111111111111111111", "positions_angstrom": [[5.513, 0.102, 5.392], [9.651, 0.622, 9.696], [0.069, 6.433, 12.009], [6.251, 7.003, 10.191], [1.048, 9.253, 6.156], [4.401, 6.578, 8.28], [4.332, 3.424, 9.507], [0.268, 1.223, 5.351], [7.105, 1.949, 14.116], [9.171, 1.807, 7.337], [7.974, 6.078, 5.223], [5.694, 1.205, 11.088], [6.774, 4.021, 6.201], [9.333, 6.546, 7.964], [8.328, 0.393, 12.155], [2.059, 8.61, 8.469], [9.428, 8.779, 11.019], [5.366, 3.629, 8.283], [9.435, 6.601, 9.575], [2.837, 3.448, 8.842], [5.173, 7.655, 9.215], [8.251, 4.642, 6.001], [4.32, 4.552, 10.674], [5.616, 5.821, 12.5], [3.999, 4.018, 13.428], [6.03, 10.327, 8.406], [4.247, 4.987, 6.238], [6.347, 0.201, 9.934], [10.263, 1.562, 8.489], [2.544, 8.826, 9.962], [8.074, 7.434, 7.41], [4.642, 2.486, 5.984], [9.298, 1.867, 5.717], [9.106, 3.44, 5.279], [0.321, 0.266, 12.025], [2.879, 0.58, 5.891], [7.946, 1.935, 12.64], [1.588, 6.24, 11.384], [4.71, 0.629, 7.865], [7.489, 8.835, 5.296], [2.447, 0.831, 13.22], [4.408, 0.924, 6.275], [1.702, 7.726, 10.775], [1.826, 0.869, 11.757], [7.22, 0.104, 7.352], [4.244, 5.02, 12.228], [5.75, 8.758, 8.169], [9.016, 5.047, 7.391], [2.831, 7.26, 6.335], [1.786, 2.344, 11.074], [2.426, 10.267, 10.675], [1.318, 0.357, 6.271], [1.547, 7.996, 7.062], [1.571, 3.423, 9.873], [2.921, 6.086, 12.305], [1.42, 4.929, 10.462], [7.268, 7.373, 5.976], [4.265, 6.544, 6.658], [6.82, 2.334, 11.533], [5.257, 3.793, 6.67], [1.049, 0.831, 7.808], [6.488, 7.044, 11.841], [5.643, 7.14, 6.016], [7.098, 10.354, 5.741], [4.575, 2.032, 10.252], [4.096, 8.428, 10.177], [0.276, 7.023, 7.344], [9.496, 10.396, 11.151], [6.085, 8.367, 12.542], [0.23, 2.99, 9.092], [8.124, 0.929, 5.079], [9.361, 7.162, 11.096], [5.838, 2.185, 16.435], [0.445, 1.788, 23.49], [0.446, 7.043, 23.489], [5.698, 2.941, 23.912], [0.513, 9.881, 18.274], [5.816, 3.45, 18.189], [9.2, 8.193, 23.913], [9.197, 9.628, 22.385], [0.42, 0.761, 19.765], [9.241, 9.91, 20.194], [2.191, 8.191, 23.915], [7.445, 7.044, 23.494], [7.445, 0.539, 21.904], [3.945, 0.539, 21.902], [2.196, 4.377, 22.392], [5.696, 8.192, 23.921], [9.196, 5.75, 23.862], [5.71, 4.548, 20.259], [3.96, 4.404, 18.278], [2.41, 7.112, 19.888], [1.995, 3.31, 18.219], [2.158, 8.641, 18.61], [7.489, 0.613, 19.703], [0.528, 7.342, 18.169], [7.449, 3.265, 22.097], [3.946, 5.79, 21.907], [0.449, 5.782, 21.909], [7.651, 9.836, 18.188], [0.447, 3.256, 22.1], [3.945, 7.041, 23.493], [5.693, 0.501, 23.859], [2.195, 9.626, 22.384], [7.697, 2.078, 18.033], [0.446, 8.506, 22.09], [2.198, 5.749, 23.863], [5.697, 4.382, 22.388], [2.854, 7.6, 17.011], [3.979, 0.608, 19.827], [5.507, 1.873, 19.369], [5.695, 9.629, 22.389], [9.2, 4.379, 22.391], [7.354, 6.051, 19.777], [5.557, 6.953, 19.382], [9.044, 7.164, 19.685], [1.089, 7.552, 15.906], [5.74, 9.966, 20.256], [2.194, 2.938, 23.92], [8.632, 0.62, 15.884], [3.946, 3.264, 22.103], [3.655, 10.002, 18.226], [2.125, 4.611, 20.204], [3.959, 5.744, 19.837], [0.382, 4.647, 18.23], [9.195, 0.498, 23.857], [3.947, 8.512, 22.104], [0.445, 0.532, 21.906], [7.501, 4.595, 18.391], [2.377, 1.856, 19.586], [7.445, 5.791, 21.909], [9.264, 4.668, 20.27], [9.298, 8.63, 18.151], [9.196, 2.94, 23.917], [5.694, 5.75, 23.862], [0.286, 2.11, 18.17], [7.446, 1.795, 23.486], [0.455, 5.999, 19.74], [7.445, 8.513, 22.103], [2.194, 0.496, 23.856], [3.945, 1.791, 23.488], [9.235, 3.36, 18.664], [2.149, 9.9, 20.326], [5.862, 4.846, 16.362], [4.371, 1.916, 14.302], [8.73, 3.422, 16.043], [7.606, 7.125, 17.499], [5.614, 7.477, 15.556], [5.572, 8.767, 17.744], [7.962, 6.081, 14.781], [2.623, 2.988, 16.432], [9.777, 4.838, 13.865], [7.66, 2.034, 15.937], [3.388, 5.135, 15.593], [9.83, 8.526, 16.198], [9.15, 1.933, 20.092], [0.359, 0.134, 14.639], [5.061, 0.543, 12.374], [9.239, 2.8, 12.862], [1.093, 5.808, 15.111], [6.827, 6.328, 16.054], [3.898, 8.989, 13.007], [1.79, 8.777, 14.577], [8.086, 6.623, 11.913]]}, "structure_after_r2SCAN": {"cell_angstrom": [10.5, 10.5, 29.0], "elements": "O O O O O O Si O O O O Si O Si O O O O O O Si Si O O O Si O O Si Si O O Si O O O Si Si O O O Si O Si O Si O O O O O Si Si Si O O Si Si O Si O Si O Si O O O Si O O O Si O Hf Hf O O Hf O Hf Hf O O Hf O O Hf O O O O O Hf Hf Hf O O O O O O Hf O Hf O O O Hf O Hf O Hf Hf Hf O O Hf O O O O O O Hf O O O O O O O O Hf O O O Hf Hf O O Hf Hf O O Sr O O O Sr O O Sr Mo Sr O O Sr O O O Mo Sr O O", "tags": "01110010100100101010101110010100001011001011010001100111001001001101110112221122112222222111111122212222122211122111112121111222112112212122211111111111111111111111", "positions_angstrom": [[5.513, 0.102, 5.392], [9.688, 0.574, 9.663], [0.094, 6.413, 12.009], [6.229, 7.04, 10.235], [1.048, 9.253, 6.156], [4.401, 6.578, 8.28], [4.333, 3.42, 9.488], [0.268, 1.223, 5.351], [7.469, 2.278, 13.872], [9.171, 1.807, 7.337], [7.974, 6.078, 5.223], [5.754, 1.264, 11.032], [6.774, 4.021, 6.201], [9.333, 6.546, 7.964], [8.383, 0.507, 12.066], [2.059, 8.61, 8.469], [9.416, 8.759, 11.066], [5.366, 3.629, 8.283], [9.433, 6.609, 9.579], [2.837, 3.448, 8.842], [5.175, 7.656, 9.214], [8.251, 4.642, 6.001], [4.403, 4.614, 10.571], [5.57, 5.864, 12.536], [4.076, 3.884, 13.227], [6.03, 10.327, 8.406], [4.247, 4.987, 6.238], [6.36, 0.205, 9.92], [10.263, 1.562, 8.489], [2.541, 8.854, 9.949], [8.074, 7.434, 7.41], [4.642, 2.486, 5.984], [9.298, 1.867, 5.717], [9.106, 3.44, 5.279], [0.37, 0.233, 11.99], [2.879, 0.58, 5.891], [8.122, 2.118, 12.323], [1.586, 6.262, 11.335], [4.71, 0.629, 7.865], [7.489, 8.835, 5.296], [2.491, 0.863, 13.175], [4.408, 0.924, 6.275], [1.708, 7.774, 10.794], [1.847, 0.899, 11.722], [7.22, 0.104, 7.352], [4.26, 5.003, 12.128], [5.75, 8.758, 8.169], [9.016, 5.047, 7.391], [2.831, 7.26, 6.335], [1.779, 2.393, 11.082], [2.463, 10.318, 10.622], [1.318, 0.357, 6.271], [1.547, 7.996, 7.062], [1.555, 3.444, 9.847], [2.923, 6.024, 12.211], [1.408, 4.967, 10.383], [7.268, 7.373, 5.976], [4.265, 6.544, 6.658], [6.885, 2.425, 11.318], [5.257, 3.793, 6.67], [1.049, 0.831, 7.808], [6.505, 7.053, 11.881], [5.643, 7.14, 6.016], [7.098, 10.354, 5.741], [4.555, 2.039, 10.261], [4.093, 8.445, 10.164], [0.276, 7.023, 7.344], [9.526, 10.375, 11.128], [6.18, 8.369, 12.646], [0.22, 2.993, 9.078], [8.124, 0.929, 5.079], [9.362, 7.128, 11.123], [6.304, 1.679, 16.291], [1.183, 1.588, 23.098], [1.184, 6.843, 23.096], [6.436, 2.741, 23.519], [1.254, 9.723, 17.854], [6.481, 3.258, 17.968], [9.937, 7.993, 23.521], [9.934, 9.428, 21.992], [1.158, 0.575, 19.364], [9.994, 9.717, 19.82], [2.928, 7.99, 23.522], [8.183, 6.844, 23.101], [8.183, 0.339, 21.511], [4.683, 0.339, 21.509], [2.934, 4.177, 21.999], [6.434, 7.992, 23.528], [9.934, 5.55, 23.469], [6.501, 4.358, 19.847], [4.69, 4.326, 17.901], [3.143, 6.926, 19.459], [2.716, 3.173, 17.909], [2.886, 8.469, 18.182], [8.164, 0.466, 19.339], [1.212, 7.174, 17.832], [8.187, 3.065, 21.704], [4.684, 5.59, 21.514], [1.187, 5.582, 21.516], [8.387, 9.718, 17.838], [1.185, 3.056, 21.707], [4.683, 6.841, 23.1], [6.431, 0.301, 23.466], [2.932, 9.426, 21.991], [8.24, 1.993, 17.77], [1.184, 8.306, 21.698], [2.936, 5.548, 23.47], [6.435, 4.181, 21.995], [3.495, 7.438, 16.557], [4.706, 0.353, 19.438], [6.183, 1.683, 19.153], [6.433, 9.429, 21.997], [9.937, 4.179, 21.998], [8.139, 5.924, 19.418], [6.286, 6.792, 19.029], [9.847, 6.998, 19.489], [1.634, 7.315, 15.614], [6.474, 9.745, 19.877], [2.932, 2.738, 23.527], [8.632, 0.307, 15.326], [4.684, 3.064, 21.71], [4.437, 9.745, 17.818], [2.857, 4.422, 19.825], [4.696, 5.632, 19.464], [1.089, 4.484, 17.84], [9.932, 0.298, 23.465], [4.684, 8.312, 21.712], [1.183, 0.332, 21.513], [8.2, 4.573, 17.864], [3.123, 1.638, 19.178], [8.182, 5.591, 21.517], [9.915, 4.458, 19.821], [9.983, 8.457, 17.898], [9.934, 2.74, 23.524], [6.432, 5.55, 23.469], [1.037, 1.935, 17.775], [8.184, 1.595, 23.094], [1.156, 5.806, 19.368], [8.183, 8.312, 21.71], [2.932, 0.296, 23.463], [4.683, 1.591, 23.095], [9.948, 3.137, 18.147], [2.886, 9.684, 19.924], [6.777, 4.12, 15.968], [4.513, 1.853, 14.284], [9.514, 2.932, 15.864], [8.4, 6.944, 17.379], [6.41, 6.744, 15.596], [6.396, 8.58, 17.206], [8.943, 5.716, 14.875], [3.346, 2.905, 16.143], [10.622, 4.287, 13.798], [8.002, 1.879, 15.604], [4.19, 5.134, 15.326], [10.367, 8.348, 15.943], [9.887, 1.726, 19.633], [0.524, -0.209, 14.574], [5.228, 0.608, 12.363], [9.41, 3.012, 12.24], [1.77, 5.578, 14.884], [7.74, 5.719, 16.091], [3.995, 9.072, 12.787], [2.15, 8.619, 14.285], [8.077, 6.598, 11.917]]}, "run_times": ["melt and quench of 2 cells with the learned potential PET-MAD, 64 runs (164 atoms): 2,013 to 4,847 s each on 4 vCPUs (AMD EPYC, Intel Xeon).", "r²SCAN relaxation, 128 runs (164 atoms): 104 to 1,006 s each on 16 vCPUs (AMD EPYC, Intel Xeon).", "HSE06 single point, 4 runs (164 atoms): 482 to 941 s each on 16 vCPUs (AMD EPYC, Intel Xeon)."]}